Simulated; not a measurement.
{"formula": "BiCuPtS3", "space_group": "P2_12_12_1", "property": "Seebeck coefficient against doping and temperature", "of": {"carriers": "electrons"}, "method": {"name": "Boltzmann equation at a constant relaxation time, on HSE06's bands with spin–orbit coupling, as our own script fitted them to its levels and r²SCAN's", "program": "The DFT code and BoltzTraP2 26.3.1", "known_error": "In our tests on 16 doped crystals with gaps under 1 eV in r²SCAN, it missed 66 measured coefficients by 20 μV/K in the median, and nine in ten by under 70."}, "notes": ["BoltzTraP2 interpolated the bands from 132 k-points that symmetry leaves distinct, and misses further points near the edges by about 4 meV.", "Each mass is that of one parabolic band with as many electrons and the same conductivity or Seebeck coefficient. Those are of the electrons alone, and count the undoped crystal's own among them.", "The values without an axis are for grains of all orientations side by side.", "While one sign of carrier conducts, the coefficient depends on how the relaxation time changes with energy, and not on its length. The second set of values has scattering in proportion to the density of states, which in doped crystals missed measurements by more, nearly always falling short, and sometimes had the wrong sign.", "Doping only moves the Fermi level in the static crystal's bands, which is crude at 10²¹ per cm³. Phonon drag and polarons are left out, and whether the crystal can be so doped or so heated isn't calculated.", "The remaining notes are on the crystal's structure and ground state.", "The ground state's band edges weren't searched for again with spin–orbit coupling, so its gap with that may be too wide. The ground state's two gaps alone don't show whether spin–orbit coupling has inverted the bands.", "r²SCAN puts Cu's and Ag's filled d levels too high, so such a compound's gap is typically 0.6 to 1.1 eV too narrow, and can close.", "With spin–orbit coupling a gap in r²SCAN is usually too narrow, unless the bands are inverted, so it needn't be nearer the real one than the gap without."], "caution": "Some of these results are doubtful; see the notes after them.", "values": {"net_doping_per_cm3": [1e+18, 1e+19, 1e+20, 1e+21], "seebeck_coefficient_microvolt_per_K": {"300 K": [-460, -264, -98, -62], "600 K": [-573, -377, -199, -93], "900 K": [-404, -452, -268, -115]}, "seebeck_coefficient_with_scattering_by_density_of_states_microvolt_per_K": {"300 K": [-411, -216, -40, 2], "600 K": [-493, -296, -106, 8], "900 K": [-485, -359, -167, -19]}, "seebeck_coefficient_by_axis_microvolt_per_K": {"a": {"300 K": [-476, -279, -98, -86], "600 K": [-595, -399, -223, -122], "900 K": [-355, -480, -299, -142]}, "b": {"300 K": [-450, -254, -86, -54], "600 K": [-553, -357, -178, -83], "900 K": [-339, -432, -250, -111]}, "c": {"300 K": [-464, -269, -108, -54], "600 K": [-581, -385, -206, -83], "900 K": [-488, -454, -267, -102]}}, "conductivity_over_relaxation_time_1e18_per_ohm_m_s": {"300 K": [0.042, 0.41, 3.6, 16], "600 K": [0.03, 0.3, 2.6, 15], "900 K": [0.033, 0.21, 1.9, 13]}, "conductivity_over_relaxation_time_by_axis_1e18_per_ohm_m_s": {"a": {"300 K": [0.02, 0.21, 1.9, 12], "600 K": [0.017, 0.16, 1.5, 11], "900 K": [0.022, 0.13, 1.2, 10]}, "b": {"300 K": [0.053, 0.52, 4.1, 14], "600 K": [0.034, 0.33, 2.8, 13], "900 K": [0.036, 0.21, 1.9, 11]}, "c": {"300 K": [0.051, 0.51, 4.6, 24], "600 K": [0.039, 0.39, 3.5, 21], "900 K": [0.042, 0.28, 2.6, 17]}}, "undoped_seebeck_coefficient_microvolt_per_K": {"600 K": -194, "900 K": -101}, "undoped_seebeck_coefficient_with_scattering_by_density_of_states_microvolt_per_K": {"600 K": -686, "900 K": -433}, "undoped_seebeck_coefficient_by_axis_microvolt_per_K": {"a": {"600 K": -27, "900 K": 12}, "b": {"600 K": -57, "900 K": -7}, "c": {"600 K": -452, "900 K": -273}}, "undoped_conductivity_over_relaxation_time_1e18_per_ohm_m_s": {"600 K": 0.00064, "900 K": 0.025}, "undoped_conductivity_over_relaxation_time_by_axis_1e18_per_ohm_m_s": {"a": {"600 K": 0.00041, "900 K": 0.018}, "b": {"600 K": 0.00082, "900 K": 0.028}, "c": {"600 K": 0.0007, "900 K": 0.027}}, "undoped_carriers_of_each_sign_per_cm3": {"600 K": 1.3e+16, "900 K": 7.1e+17}, "fermi_level_above_the_conduction_band_bottom_eV": {"300 K": [-0.08, -0.01, 0.08, 0.24], "600 K": [-0.22, -0.1, 0.04, 0.22], "900 K": [-0.38, -0.22, -0.04, 0.19]}, "conductivity_mass_in_electron_masses": {"300 K": [0.68, 0.68, 0.79, 1.7], "600 K": [0.94, 0.95, 1.1, 1.9], "900 K": [1.4, 1.4, 1.5, 2.2]}, "seebeck_mass_in_electron_masses": {"300 K": [0.77, 0.76, 0.75, 2.1], "600 K": [0.93, 0.94, 1.0, 1.6], "900 K": [1.2, 1.2, 1.2, 1.4]}, "highest_power_factor_over_relaxation_time_1e10_W_per_m_K2_s": {"300 K": 6.3, "600 K": 13, "900 K": 19}, "doping_at_that_power_factor_per_cm3": {"300 K": 1e+21, "600 K": 7e+20, "900 K": 5e+20}, "seebeck_coefficient_at_that_power_factor_microvolt_per_K": {"300 K": -63, "600 K": -110, "900 K": -158}, "with_a_coefficient_of_at_least_100_microvolt_per_K": {"highest_power_factor_over_relaxation_time_1e10_W_per_m_K2_s": {"300 K": 3.8}, "doping_at_that_power_factor_per_cm3": {"300 K": 4e+19}, "seebeck_coefficient_at_that_power_factor_microvolt_per_K": {"300 K": -156}}, "gap_of_these_bands_eV": 0.96}, "structure": {"cell": {"a": 4.951, "b": 7.755, "c": 12.642}, "sites": [["Bi", "4a", 0.0901, 0.1191, 0.1307], ["Cu", "4a", 0.0226, 0.119, 0.4389], ["Pt", "4a", 0.0049, 0.6324, 0.7496], ["S", "4a", 0.2342, 0.6357, 0.9127], ["S", "4a", 0.2392, 0.1266, 0.9109], ["S", "4a", 0.2379, 0.3809, 0.704]], "relaxed_in": "r²SCAN", "starting_structure": "a calculated one from the Materials Project"}, "ground_state": {"method": "r²SCAN", "program": "dft", "energy_above_hull_meV_per_atom": 0, "magnetic_order": "none"}, "notes_on_the_results": {"notes": ["The bands are r²SCAN's, corrected by a fit to HSE06's own levels at 47 k-points. Near the edges the fit misses a point that is left out of it by about 10 meV, on average.", "The bands have a gap of 0.96 eV, against a gap of 0.47 eV in r²SCAN with spin–orbit coupling. HSE06 was made self-consistent on a thin k-mesh, which can widen a narrow gap by about 0.05 eV.", "Within 0.3 eV of their bottom, the conduction bands have minima at a point near k = (0.15, 0, 0) (2 valleys, in one spin–orbit branch), at the zone-boundary point k = (0, 0, 0.5) (one valley, in one spin–orbit branch, 0.18 eV higher), at a point near k = (0.5, 0.21, 0) (2 valleys, in one spin–orbit branch, 0.20 eV higher), at a point near k = (0, 0.35, 0) (2 valleys, in one spin–orbit branch, 0.22 eV higher) and further off at other points. Here k is in the reciprocal axes of the conventional cell. Near the valence band's top the fit misses one of HSE06's own levels by 31 meV. Valleys with a barrier of under 15 meV between them count as one. Where the coupling parts the spins, a valley that is named for a point may lie beside it.", "The undoped crystal's own electrons and holes change the coefficient by 10 μV/K or more up to 10¹⁸ per cm³ at 900 K, and the second set's often at heavier doping and lower temperature too. Those values hang on the gap, and on giving electrons and holes the same relaxation time.", "The undoped values hang on the gap, and the coefficient above all on the assumption that electrons and holes have the same relaxation time. At 600 K they hold only for a perfect crystal, since a real one's defects can outnumber so few carriers. At 300 K the gap is too wide for the sums to give them.", "The highest power factor is sought among the dopings of 10¹⁷ to 10²¹ per cm³ that give the coefficient the carriers' own sign, and leave the Fermi level within 0.5 eV of the gap. At 300 K its coefficient is under 100 μV/K in size, so the carriers' own conduction of heat would leave a poor thermoelectric."]}, "run_times": {"this_property": ["r²SCAN+SOC single point with band energies, 6 runs (24 atoms, 40 k-points): from 69 s (bands at 5 k-points) to 3.3 min (bands at 45 k-points) on 16 vCPUs (Intel Xeon), summing to 13 min.", "Gaussian-process model of a hybrid's correction to the bands, 4 runs: 1 to 3 s each on 4 vCPUs (AMD EPYC), summing to 8 s.", "HSE06+SOC single point with band energies, 7 runs (24 atoms, 8 k-points, bands at 6 k-points, light settings): 3.0 to 10 min each on 32 vCPUs (Intel Xeon), summing to 46 min.", "BoltzTraP2, band interpolation and Boltzmann transport (24 atoms, 32 bands, 132 irreducible k-points): 5 s on 4 vCPUs (AMD EPYC).", "BoltzTraP2, band interpolation and search for valleys (24 atoms, 32 bands, 132 irreducible k-points): 2 s on 4 vCPUs (AMD EPYC).", "Together these used 28 vCPU-hours."]}}